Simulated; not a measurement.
{"material": "amorphous Tm₀.₈Si₀.₂O₁.₃₇N₀.₁₅ on 4H-SiC", "family": "amorphous insulators on GaN and silicon carbide", "design": {"channel": "4H-SiC", "host": "Tm", "guest": "Si", "share": 0.2, "nitrogen": 0.1}, "what": "one periodic stack of amorphous Tm₀.₈Si₀.₂O₁.₃₇N₀.₁₅ and 4H-SiC(0001), with two interfaces", "formula": "Tm31C120H24N7O64Si128", "method": "Quenched from the melt with the learned potential PET-MAD, and partly relaxed in r²SCAN (our DFT code) with the channel's inner planes held. The barriers use this stack's line-up, HSE06 edges for the channel, and dielectric-dependent PBE0 edges for the vibrating glass. The channel is two mirrored halves, whose backs are capped with hydrogen and face each other across a gap.", "check_against_measurements": {"summary": "Barriers for holes were compared with 18 photoemission values from three groups, mostly of simple oxides on GaN. A change of insulator within one group's values was 0.63 eV off, against 1.03 eV for predicting no change, but among the metal oxides alone it was hardly better than predicting no change. Barriers for electrons failed the same check (1.6 eV off, no better than no change), and oxynitrides, the interface's own dipole and the other properties are unchecked.", "properties": {"barrier for holes": {"bar": "missed, with an error in a change of 0.63 eV, where 0.5 was allowed and predicting no change gives 1.03", "least_change_taken_as_resolved": "0.65 eV"}}, "failed": {"barrier for electrons": "an error in a change of 1.63 eV, against a bar of 0.50 and 1.60 for predicting no change"}}, "known_limit": "Against 12 measured cases on GaN and SiC, ten of this method's conduction edges were within about 0.8 eV, as often high as low. MgO's was about 3 eV too low, and that of an oxide of Al and Ti 1.5 eV too high. So a change in the barrier for electrons between insulators was no better than predicting none. Where our DFT code holds a lanthanide's 4f shell in the core, it uses pslibrary's PAW files with an added f projector. That projector was set by agreement with VASP, so a repeat in VASP isn't wholly independent.", "caveats": ["The learned potential treated Tm as Lu. DFT has Tm with its 4f shell in the core, so the edges leave out any 4f levels.", "By our own rule, a cell is partly crystallised if its cations' strongest Bragg peak is over half a perfect crystal's. Glassy ones have 0.15 to 0.4 of it, and some lie between.", "The hybrid's gaps of these glasses can miss those of real films by about 2 eV either way. Silica's is 9.9 eV against a measured 8.9 (Afanas'ev and Stesmans, 2000), and MgO's barriers on GaN are 2.3 eV for holes and 0.1 for electrons, against a measured 1.2 and 2.8 (Supardan and colleagues, 2019)."], "quench_ps": 14.1, "partly_crystallised": false, "strongest_bragg_peak_of_the_cations": 0.326, "barriers_ev": {"electrons": 0.277, "holes": 1.708}, "r2scan_gap_at_one_k_point_ev": 3.114, "largest_force_left_ev_angstrom": 0.104, "structure_from_learned_potential": {"lattice_angstrom": [[9.228, 5.328, 0.0], [-9.228, 5.328, 0.0], [0.0, 0.0, 44.516]], "sites_fractional": [["Si", 0.9967, 0.5007, 0.6169], ["Si", 0.1652, 0.8406, 0.6163], ["Si", 0.0014, 0.01, 0.6148], ["Si", 0.1674, 0.3361, 0.6159], ["Si", 0.3334, 0.6691, 0.6165], ["Si", 0.3351, 0.172, 0.6161], ["Si", 0.5036, 0.5061, 0.6151], ["Si", 0.6751, 0.8371, 0.6147], ["Si", 0.4995, 0.9967, 0.6146], ["Si", 0.6617, 0.331, 0.6147], ["Si", 0.8304, 0.665, 0.6142], ["Si", 0.8314, 0.169, 0.6168], ["C", 0.1652, 0.6697, 0.6032], ["C", 0.3339, 0.0033, 0.602], ["C", 0.1696, 0.1715, 0.6013], ["C", 0.3333, 0.5032, 0.6021], ["C", 0.5021, 0.8314, 0.6017], ["C", 0.4995, 0.3366, 0.6011], ["C", 0.6683, 0.6692, 0.6003], ["C", 0.8348, 0.006, 0.6008], ["C", 0.665, 0.1662, 0.6014], ["C", 0.8315, 0.4982, 0.6016], ["C", 0.9978, 0.8373, 0.602], ["C", 0.9999, 0.3364, 0.6026], ["Si", 0.1663, 0.667, 0.5597], ["Si", 0.3333, 0.0007, 0.5593], ["Si", 0.1674, 0.1676, 0.559], ["Si", 0.3331, 0.5006, 0.5593], ["Si", 0.5002, 0.8325, 0.5591], ["Si", 0.4996, 0.3337, 0.5589], ["Si", 0.6668, 0.667, 0.5585], ["Si", 0.8335, 0.0012, 0.5588], ["Si", 0.6665, 0.1665, 0.5591], ["Si", 0.8331, 0.4994, 0.559], ["Si", 0.9996, 0.8342, 0.5592], ["Si", 0.9999, 0.3339, 0.5596], ["C", 0.1667, 0.5, 0.545], ["C", 0.3333, 0.8333, 0.545], ["C", 0.1667, 1.0, 0.545], ["C", 0.3333, 0.3333, 0.545], ["C", 0.5, 0.6667, 0.545], ["C", 0.5, 0.1667, 0.545], ["C", 0.6667, 0.5, 0.545], ["C", 0.8333, 0.8333, 0.545], ["C", 0.6667, 1.0, 0.545], ["C", 0.8333, 0.3333, 0.545], ["C", 0.0, 0.6667, 0.545], ["C", 0.0, 0.1667, 0.545], ["Si", 0.1667, 0.5, 0.5025], ["Si", 0.3333, 0.8333, 0.5025], ["Si", 0.1667, 1.0, 0.5025], ["Si", 0.3333, 0.3333, 0.5025], ["Si", 0.5, 0.6667, 0.5025], ["Si", 0.5, 0.1667, 0.5025], ["Si", 0.6667, 0.5, 0.5025], ["Si", 0.8333, 0.8333, 0.5025], ["Si", 0.6667, 1.0, 0.5025], ["Si", 0.8333, 0.3333, 0.5025], ["Si", 0.0, 0.6667, 0.5025], ["Si", 0.0, 0.1667, 0.5025], ["C", 0.1667, 0.6667, 0.4883], ["C", 0.3333, 0.0, 0.4883], ["C", 0.1667, 0.1667, 0.4883], ["C", 0.3333, 0.5, 0.4883], ["C", 0.5, 0.8333, 0.4883], ["C", 0.5, 0.3333, 0.4883], ["C", 0.6667, 0.6667, 0.4883], ["C", 0.8333, 0.0, 0.4883], ["C", 0.6667, 0.1667, 0.4883], ["C", 0.8333, 0.5, 0.4883], ["C", 0.0, 0.8333, 0.4883], ["C", 0.0, 0.3333, 0.4883], ["Si", 0.1667, 0.6667, 0.4459], ["Si", 0.3333, 0.0, 0.4459], ["Si", 0.1667, 0.1667, 0.4459], ["Si", 0.3333, 0.5, 0.4459], ["Si", 0.5, 0.8333, 0.4459], ["Si", 0.5, 0.3333, 0.4459], ["Si", 0.6667, 0.6667, 0.4459], ["Si", 0.8333, 0.0, 0.4459], ["Si", 0.6667, 0.1667, 0.4459], ["Si", 0.8333, 0.5, 0.4459], ["Si", 0.0, 0.8333, 0.4459], ["Si", 0.0, 0.3333, 0.4459], ["C", 1.0, 0.5, 0.4319], ["C", 0.1667, 0.8333, 0.4319], ["C", 0.0, 0.0, 0.4319], ["C", 0.1667, 0.3333, 0.4319], ["C", 0.3333, 0.6667, 0.4319], ["C", 0.3333, 0.1667, 0.4319], ["C", 0.5, 0.5, 0.4319], ["C", 0.6667, 0.8333, 0.4319], ["C", 0.5, 1.0, 0.4319], ["C", 0.6667, 0.3333, 0.4319], ["C", 0.8333, 0.6667, 0.4319], ["C", 0.8333, 0.1667, 0.4319], ["Si", 1.0, 0.5, 0.3894], ["Si", 0.1667, 0.8333, 0.3894], ["Si", 0.0, 0.0, 0.3894], ["Si", 0.1667, 0.3333, 0.3894], ["Si", 0.3333, 0.6667, 0.3894], ["Si", 0.3333, 0.1667, 0.3894], ["Si", 0.5, 0.5, 0.3894], ["Si", 0.6667, 0.8333, 0.3894], ["Si", 0.5, 1.0, 0.3894], ["Si", 0.6667, 0.3333, 0.3894], ["Si", 0.8333, 0.6667, 0.3894], ["Si", 0.8333, 0.1667, 0.3894], ["C", 0.1667, 0.6667, 0.3752], ["C", 0.3333, 0.0, 0.3752], ["C", 0.1667, 0.1667, 0.3752], ["C", 0.3333, 0.5, 0.3752], ["C", 0.5, 0.8333, 0.3752], ["C", 0.5, 0.3333, 0.3752], ["C", 0.6667, 0.6667, 0.3752], ["C", 0.8333, 0.0, 0.3752], ["C", 0.6667, 0.1667, 0.3752], ["C", 0.8333, 0.5, 0.3752], ["C", 0.0, 0.8333, 0.3752], ["C", 0.0, 0.3333, 0.3752], ["H", 0.1667, 0.6667, 0.3512], ["H", 0.3333, 0.0, 0.3512], ["H", 0.1667, 0.1667, 0.3512], ["H", 0.3333, 0.5, 0.3512], ["H", 0.5, 0.8333, 0.3512], ["H", 0.5, 0.3333, 0.3512], ["H", 0.6667, 0.6667, 0.3512], ["H", 0.8333, 0.0, 0.3512], ["H", 0.6667, 0.1667, 0.3512], ["H", 0.8333, 0.5, 0.3512], ["H", 0.0, 0.8333, 0.3512], ["H", 0.0, 0.3333, 0.3512], ["Si", 0.996, 0.4963, 0.9976], ["Si", 0.17, 0.8334, 0.0016], ["Si", 0.9973, 0.0022, 0.999], ["Si", 0.163, 0.335, 0.9976], ["Si", 0.3329, 0.6673, 0.0014], ["Si", 0.332, 0.1677, 0.9988], ["Si", 0.4984, 0.504, 0.9976], ["Si", 0.6655, 0.8395, 0.0007], ["Si", 0.4974, 0.9989, 0.0062], ["Si", 0.6642, 0.3323, 0.9993], ["Si", 0.833, 0.6687, 0.0005], ["Si", 0.8302, 0.1672, 0.0002], ["C", 0.1634, 0.6638, 0.0136], ["C", 0.3302, 0.0021, 0.0157], ["C", 0.1658, 0.1692, 0.0126], ["C", 0.3306, 0.4998, 0.0132], ["C", 0.497, 0.831, 0.0165], ["C", 0.4985, 0.335, 0.0129], ["C", 0.6659, 0.6694, 0.0137], ["C", 0.8337, 0.0029, 0.0144], ["C", 0.6652, 0.1681, 0.0152], ["C", 0.832, 0.4994, 0.0131], ["C", 0.0025, 0.8359, 0.0134], ["C", 0.9983, 0.334, 0.0135], ["Si", 0.1655, 0.6654, 0.0566], ["Si", 0.3319, 0.0008, 0.0576], ["Si", 0.1666, 0.1676, 0.0558], ["Si", 0.3328, 0.4996, 0.0561], ["Si", 0.4996, 0.8319, 0.0579], ["Si", 0.4997, 0.3339, 0.0558], ["Si", 0.6663, 0.6668, 0.0562], ["Si", 0.8339, 0.0007, 0.0566], ["Si", 0.6673, 0.1679, 0.0573], ["Si", 0.833, 0.4995, 0.0561], ["Si", 0.0006, 0.8341, 0.0564], ["Si", 0.0001, 0.3336, 0.056], ["C", 0.1667, 0.5, 0.0706], ["C", 0.3333, 0.8333, 0.0706], ["C", 0.1667, 1.0, 0.0706], ["C", 0.3333, 0.3333, 0.0706], ["C", 0.5, 0.6667, 0.0706], ["C", 0.5, 0.1667, 0.0706], ["C", 0.6667, 0.5, 0.0706], ["C", 0.8333, 0.8333, 0.0706], ["C", 0.6667, 1.0, 0.0706], ["C", 0.8333, 0.3333, 0.0706], ["C", 0.0, 0.6667, 0.0706], ["C", 0.0, 0.1667, 0.0706], ["Si", 0.1667, 0.5, 0.1131], ["Si", 0.3333, 0.8333, 0.1131], ["Si", 0.1667, 1.0, 0.1131], ["Si", 0.3333, 0.3333, 0.1131], ["Si", 0.5, 0.6667, 0.1131], ["Si", 0.5, 0.1667, 0.1131], ["Si", 0.6667, 0.5, 0.1131], ["Si", 0.8333, 0.8333, 0.1131], ["Si", 0.6667, 1.0, 0.1131], ["Si", 0.8333, 0.3333, 0.1131], ["Si", 0.0, 0.6667, 0.1131], ["Si", 0.0, 0.1667, 0.1131], ["C", 0.1667, 0.6667, 0.1273], ["C", 0.3333, 0.0, 0.1273], ["C", 0.1667, 0.1667, 0.1273], ["C", 0.3333, 0.5, 0.1273], ["C", 0.5, 0.8333, 0.1273], ["C", 0.5, 0.3333, 0.1273], ["C", 0.6667, 0.6667, 0.1273], ["C", 0.8333, 0.0, 0.1273], ["C", 0.6667, 0.1667, 0.1273], ["C", 0.8333, 0.5, 0.1273], ["C", 0.0, 0.8333, 0.1273], ["C", 0.0, 0.3333, 0.1273], ["Si", 0.1667, 0.6667, 0.1697], ["Si", 0.3333, 0.0, 0.1697], ["Si", 0.1667, 0.1667, 0.1697], ["Si", 0.3333, 0.5, 0.1697], ["Si", 0.5, 0.8333, 0.1697], ["Si", 0.5, 0.3333, 0.1697], ["Si", 0.6667, 0.6667, 0.1697], ["Si", 0.8333, 0.0, 0.1697], ["Si", 0.6667, 0.1667, 0.1697], ["Si", 0.8333, 0.5, 0.1697], ["Si", 0.0, 0.8333, 0.1697], ["Si", 0.0, 0.3333, 0.1697], ["C", 1.0, 0.5, 0.1837], ["C", 0.1667, 0.8333, 0.1837], ["C", 0.0, 0.0, 0.1837], ["C", 0.1667, 0.3333, 0.1837], ["C", 0.3333, 0.6667, 0.1837], ["C", 0.3333, 0.1667, 0.1837], ["C", 0.5, 0.5, 0.1837], ["C", 0.6667, 0.8333, 0.1837], ["C", 0.5, 1.0, 0.1837], ["C", 0.6667, 0.3333, 0.1837], ["C", 0.8333, 0.6667, 0.1837], ["C", 0.8333, 0.1667, 0.1837], ["Si", 1.0, 0.5, 0.2262], ["Si", 0.1667, 0.8333, 0.2262], ["Si", 0.0, 0.0, 0.2262], ["Si", 0.1667, 0.3333, 0.2262], ["Si", 0.3333, 0.6667, 0.2262], ["Si", 0.3333, 0.1667, 0.2262], ["Si", 0.5, 0.5, 0.2262], ["Si", 0.6667, 0.8333, 0.2262], ["Si", 0.5, 1.0, 0.2262], ["Si", 0.6667, 0.3333, 0.2262], ["Si", 0.8333, 0.6667, 0.2262], ["Si", 0.8333, 0.1667, 0.2262], ["C", 0.1667, 0.6667, 0.2404], ["C", 0.3333, 0.0, 0.2404], ["C", 0.1667, 0.1667, 0.2404], ["C", 0.3333, 0.5, 0.2404], ["C", 0.5, 0.8333, 0.2404], ["C", 0.5, 0.3333, 0.2404], ["C", 0.6667, 0.6667, 0.2404], ["C", 0.8333, 0.0, 0.2404], ["C", 0.6667, 0.1667, 0.2404], ["C", 0.8333, 0.5, 0.2404], ["C", 0.0, 0.8333, 0.2404], ["C", 0.0, 0.3333, 0.2404], ["H", 0.1667, 0.6667, 0.2644], ["H", 0.3333, 0.0, 0.2644], ["H", 0.1667, 0.1667, 0.2644], ["H", 0.3333, 0.5, 0.2644], ["H", 0.5, 0.8333, 0.2644], ["H", 0.5, 0.3333, 0.2644], ["H", 0.6667, 0.6667, 0.2644], ["H", 0.8333, 0.0, 0.2644], ["H", 0.6667, 0.1667, 0.2644], ["H", 0.8333, 0.5, 0.2644], ["H", 0.0, 0.8333, 0.2644], ["H", 0.0, 0.3333, 0.2644], ["Tm", 0.9644, 0.2981, 0.9276], ["Tm", 0.6103, 0.8989, 0.8879], ["O", 0.6502, 0.3215, 0.6519], ["O", 0.8299, 0.1405, 0.7267], ["Tm", 0.5043, 0.3421, 0.9332], ["O", 0.5107, 0.5167, 0.6515], ["O", 0.5405, 0.4279, 0.7908], ["O", 0.8456, 0.5565, 0.7727], ["Tm", 0.6223, 0.122, 0.9356], ["Tm", 0.7936, 0.4862, 0.6824], ["Tm", 0.3211, 0.5098, 0.9285], ["O", 0.5028, 0.6807, 0.9063], ["Tm", 0.8334, 0.9671, 0.7505], ["Si", 0.1432, 0.4163, 0.7901], ["Tm", 0.2079, 0.1142, 0.7375], ["O", 0.1809, 0.0592, 0.8911], ["N", 0.4549, 0.5931, 0.7154], ["O", 0.8936, 0.4231, 0.8958], ["Tm", 0.4933, 0.1381, 0.6795], ["O", 0.2331, 0.7306, 0.8658], ["O", 0.2452, 0.6548, 0.7221], ["O", 0.6593, 0.8559, 0.9649], ["O", 0.5491, 0.0019, 0.8546], ["O", 0.4007, 0.3918, 0.898], ["Tm", 0.9887, 0.195, 0.6841], ["O", 0.7641, 0.1132, 0.9044], ["O", 0.3315, 0.1707, 0.78], ["O", 0.8035, 0.0374, 0.7987], ["O", 0.2032, 0.838, 0.963], ["O", 0.481, 0.9789, 0.9698], ["O", 0.0015, 0.0942, 0.8451], ["O", 0.69, 0.5315, 0.9137], ["Tm", 0.7014, 0.288, 0.8652], ["O", 0.1702, 0.3321, 0.6531], ["O", 0.9411, 0.8194, 0.8267], ["N", 0.5395, 0.9789, 0.7106], ["O", 0.8336, 0.1733, 0.6532], ["N", 0.4928, 0.5112, 0.9598], ["O", 0.7048, 0.4844, 0.8519], ["Tm", 0.2413, 0.7661, 0.8196], ["Tm", 0.0081, 0.7683, 0.7459], ["Si", 0.6237, 0.6531, 0.7283], ["Tm", 0.5816, 0.3345, 0.7491], ["O", 0.0073, 0.4253, 0.776], ["O", 0.1229, 0.7086, 0.7756], ["O", 0.731, 0.8084, 0.7111], ["Tm", 0.9638, 0.8814, 0.8722], ["N", 0.4395, 0.8316, 0.7919], ["O", 0.4982, 0.9817, 0.6512], ["Tm", 0.3584, 0.3739, 0.6803], ["Tm", 0.6813, 0.7098, 0.938], ["O", 0.2251, 0.5236, 0.8181], ["O", 0.0165, 0.7844, 0.9087], ["Tm", 0.757, 0.6155, 0.8146], ["O", 0.3306, 0.1552, 0.9615], ["O", 0.9896, 0.571, 0.8235], ["O", 0.5418, 0.2165, 0.8231], ["Tm", 0.4704, 0.6477, 0.7955], ["Tm", 0.385, 0.8888, 0.7478], ["Si", 0.6711, 0.1314, 0.7283], ["Tm", 0.5873, 0.5717, 0.8758], ["O", 0.6909, 0.2805, 0.7101], ["N", 0.1406, 0.3899, 0.8948], ["O", 0.007, 0.0318, 0.712], ["O", 0.1819, 0.3671, 0.7122], ["O", 0.8662, 0.2536, 0.8367], ["O", 0.6591, 0.7156, 0.7635], ["Tm", 0.2146, 0.2594, 0.8731], ["O", 0.6987, 0.8412, 0.6514], ["N", 0.4222, 0.906, 0.9159], ["O", 0.3454, 0.1856, 0.6534], ["O", 0.9874, 0.5065, 0.655], ["O", 0.9963, 0.9991, 0.9623], ["Tm", 0.0773, 0.5072, 0.8647], ["O", 0.3208, 0.2714, 0.8315], ["O", 0.332, 0.6773, 0.6542], ["O", 0.6773, 0.5372, 0.7207], ["Si", 0.4386, 0.2724, 0.8085], ["O", 0.003, 0.0299, 0.6515], ["Tm", 0.5321, 0.8143, 0.6801], ["O", 0.2743, 0.4803, 0.7647], ["Si", 0.9247, 0.1559, 0.8215], ["O", 0.4094, 0.2492, 0.7144], ["O", 0.8172, 0.1715, 0.964], ["O", 0.5374, 0.202, 0.8996], ["Si", 0.3569, 0.8432, 0.9494], ["O", 0.0718, 0.2452, 0.7983], ["Tm", 0.1543, 0.6862, 0.6789], ["Tm", 0.9014, 0.8446, 0.6778], ["O", 0.2197, 0.9283, 0.7311], ["O", 0.8403, 0.6778, 0.964], ["Tm", 0.1414, 0.976, 0.9362], ["O", 0.2511, 0.9606, 0.8313], ["O", 0.1554, 0.344, 0.9608], ["O", 0.7615, 0.8141, 0.8898], ["O", 0.0184, 0.9569, 0.7674], ["Si", 0.9829, 0.555, 0.7879], ["Tm", 0.6001, 0.0513, 0.8069], ["Tm", 0.3543, 0.9794, 0.8757], ["O", 0.8209, 0.6535, 0.651], ["Si", 0.2835, 0.5255, 0.7278], ["O", 0.335, 0.6887, 0.9631], ["Tm", 0.8977, 0.5784, 0.928], ["Tm", 0.1225, 0.0306, 0.811], ["N", 0.5962, 0.138, 0.7615], ["O", 0.6598, 0.3189, 0.9622], ["O", 0.9701, 0.6886, 0.702], ["O", 0.5952, 0.6656, 0.8321], ["O", 0.9913, 0.4907, 0.9604], ["O", 0.1587, 0.8495, 0.6531]]}, "structure_after_r2scan": {"lattice_angstrom": [[9.228, 5.328, 0.0], [-9.228, 5.328, 0.0], [0.0, 0.0, 44.516]], "sites_fractional": [["Si", 0.9986, 0.4989, 0.6169], ["Si", 0.1645, 0.8386, 0.6164], ["Si", 0.0021, 0.0089, 0.6144], ["Si", 0.1688, 0.3341, 0.6158], ["Si", 0.3342, 0.6669, 0.6161], ["Si", 0.336, 0.1695, 0.6159], ["Si", 0.5038, 0.5052, 0.6148], ["Si", 0.6776, 0.8359, 0.6144], ["Si", 0.4997, 0.9935, 0.6146], ["Si", 0.6619, 0.329, 0.6146], ["Si", 0.8292, 0.6609, 0.6143], ["Si", 0.8325, 0.1677, 0.6167], ["C", 0.166, 0.6688, 0.6032], ["C", 0.3338, 0.0007, 0.602], ["C", 0.1708, 0.1697, 0.6011], ["C", 0.3335, 0.5013, 0.6018], ["C", 0.5033, 0.8296, 0.6015], ["C", 0.5001, 0.3355, 0.601], ["C", 0.669, 0.6672, 0.6], ["C", 0.8359, 0.0054, 0.6005], ["C", 0.6651, 0.1643, 0.6015], ["C", 0.8325, 0.496, 0.6016], ["C", 0.9971, 0.8349, 0.6022], ["C", 0.0013, 0.3348, 0.6026], ["Si", 0.1664, 0.6668, 0.5597], ["Si", 0.3332, 0.0003, 0.5593], ["Si", 0.1676, 0.1673, 0.5589], ["Si", 0.3331, 0.5002, 0.5592], ["Si", 0.5007, 0.8322, 0.559], ["Si", 0.4997, 0.3335, 0.5589], ["Si", 0.6669, 0.6667, 0.5584], ["Si", 0.8336, 0.0012, 0.5587], ["Si", 0.6665, 0.1661, 0.5592], ["Si", 0.8332, 0.4988, 0.559], ["Si", 0.9992, 0.8337, 0.5593], ["Si", 0.0001, 0.3336, 0.5596], ["C", 0.1667, 0.5, 0.545], ["C", 0.3333, 0.8333, 0.545], ["C", 0.1667, 1.0, 0.545], ["C", 0.3333, 0.3333, 0.545], ["C", 0.5, 0.6667, 0.545], ["C", 0.5, 0.1667, 0.545], ["C", 0.6667, 0.5, 0.545], ["C", 0.8333, 0.8333, 0.545], ["C", 0.6667, 1.0, 0.545], ["C", 0.8333, 0.3333, 0.545], ["C", 0.0, 0.6667, 0.545], ["C", 0.0, 0.1667, 0.545], ["Si", 0.1667, 0.5, 0.5025], ["Si", 0.3333, 0.8333, 0.5025], ["Si", 0.1667, 1.0, 0.5025], ["Si", 0.3333, 0.3333, 0.5025], ["Si", 0.5, 0.6667, 0.5025], ["Si", 0.5, 0.1667, 0.5025], ["Si", 0.6667, 0.5, 0.5025], ["Si", 0.8333, 0.8333, 0.5025], ["Si", 0.6667, 1.0, 0.5025], ["Si", 0.8333, 0.3333, 0.5025], ["Si", 0.0, 0.6667, 0.5025], ["Si", 0.0, 0.1667, 0.5025], ["C", 0.1667, 0.6667, 0.4883], ["C", 0.3333, 0.0, 0.4883], ["C", 0.1667, 0.1667, 0.4883], ["C", 0.3333, 0.5, 0.4883], ["C", 0.5, 0.8333, 0.4883], ["C", 0.5, 0.3333, 0.4883], ["C", 0.6667, 0.6667, 0.4883], ["C", 0.8333, 0.0, 0.4883], ["C", 0.6667, 0.1667, 0.4883], ["C", 0.8333, 0.5, 0.4883], ["C", 0.0, 0.8333, 0.4883], ["C", 0.0, 0.3333, 0.4883], ["Si", 0.1667, 0.6667, 0.4459], ["Si", 0.3333, 0.0, 0.4459], ["Si", 0.1667, 0.1667, 0.4459], ["Si", 0.3333, 0.5, 0.4459], ["Si", 0.5, 0.8333, 0.4459], ["Si", 0.5, 0.3333, 0.4459], ["Si", 0.6667, 0.6667, 0.4459], ["Si", 0.8333, 0.0, 0.4459], ["Si", 0.6667, 0.1667, 0.4459], ["Si", 0.8333, 0.5, 0.4459], ["Si", 0.0, 0.8333, 0.4459], ["Si", 0.0, 0.3333, 0.4459], ["C", 1.0, 0.5, 0.4319], ["C", 0.1667, 0.8333, 0.4319], ["C", 0.0, 0.0, 0.4319], ["C", 0.1667, 0.3333, 0.4319], ["C", 0.3333, 0.6667, 0.4319], ["C", 0.3333, 0.1667, 0.4319], ["C", 0.5, 0.5, 0.4319], ["C", 0.6667, 0.8333, 0.4319], ["C", 0.5, 1.0, 0.4319], ["C", 0.6667, 0.3333, 0.4319], ["C", 0.8333, 0.6667, 0.4319], ["C", 0.8333, 0.1667, 0.4319], ["Si", 1.0, 0.5, 0.3894], ["Si", 0.1667, 0.8333, 0.3894], ["Si", 0.0, 0.0, 0.3894], ["Si", 0.1667, 0.3333, 0.3894], ["Si", 0.3333, 0.6667, 0.3894], ["Si", 0.3333, 0.1667, 0.3894], ["Si", 0.5, 0.5, 0.3894], ["Si", 0.6667, 0.8333, 0.3894], ["Si", 0.5, 1.0, 0.3894], ["Si", 0.6667, 0.3333, 0.3894], ["Si", 0.8333, 0.6667, 0.3894], ["Si", 0.8333, 0.1667, 0.3894], ["C", 0.1667, 0.6667, 0.3752], ["C", 0.3333, 0.0, 0.3752], ["C", 0.1667, 0.1667, 0.3752], ["C", 0.3333, 0.5, 0.3752], ["C", 0.5, 0.8333, 0.3752], ["C", 0.5, 0.3333, 0.3752], ["C", 0.6667, 0.6667, 0.3752], ["C", 0.8333, 0.0, 0.3752], ["C", 0.6667, 0.1667, 0.3752], ["C", 0.8333, 0.5, 0.3752], ["C", 0.0, 0.8333, 0.3752], ["C", 0.0, 0.3333, 0.3752], ["H", 0.1667, 0.6667, 0.3512], ["H", 0.3333, 0.0, 0.3512], ["H", 0.1667, 0.1667, 0.3512], ["H", 0.3333, 0.5, 0.3512], ["H", 0.5, 0.8333, 0.3512], ["H", 0.5, 0.3333, 0.3512], ["H", 0.6667, 0.6667, 0.3512], ["H", 0.8333, 0.0, 0.3512], ["H", 0.6667, 0.1667, 0.3512], ["H", 0.8333, 0.5, 0.3512], ["H", 0.0, 0.8333, 0.3512], ["H", 0.0, 0.3333, 0.3512], ["Si", 0.997, 0.4937, 0.998], ["Si", 0.1704, 0.8305, 0.0018], ["Si", 0.9971, 0.9996, 0.9989], ["Si", 0.1637, 0.3325, 0.9978], ["Si", 0.333, 0.6647, 0.0016], ["Si", 0.3317, 0.1645, 0.999], ["Si", 0.4991, 0.5015, 0.9974], ["Si", 0.6654, 0.8377, 0.0005], ["Si", 0.4969, 0.996, 0.0061], ["Si", 0.6651, 0.3295, 0.9994], ["Si", 0.8345, 0.6664, 0.0005], ["Si", 0.831, 0.1645, 0.0005], ["C", 0.1639, 0.6616, 0.0138], ["C", 0.3304, 0.9996, 0.0157], ["C", 0.1658, 0.1666, 0.0126], ["C", 0.3313, 0.4979, 0.0132], ["C", 0.4973, 0.829, 0.0164], ["C", 0.4989, 0.3324, 0.0127], ["C", 0.667, 0.668, 0.0134], ["C", 0.8337, 0.0003, 0.0145], ["C", 0.6651, 0.1651, 0.0151], ["C", 0.8325, 0.4972, 0.0132], ["C", 0.0031, 0.8339, 0.0134], ["C", 0.9987, 0.3315, 0.0137], ["Si", 0.1654, 0.6649, 0.0566], ["Si", 0.3319, 0.0004, 0.0575], ["Si", 0.1664, 0.1671, 0.0557], ["Si", 0.3329, 0.4993, 0.056], ["Si", 0.4996, 0.8315, 0.0578], ["Si", 0.4997, 0.3334, 0.0557], ["Si", 0.6664, 0.6666, 0.056], ["Si", 0.8339, 0.0002, 0.0565], ["Si", 0.667, 0.1672, 0.0572], ["Si", 0.833, 0.499, 0.056], ["Si", 0.0008, 0.8338, 0.0564], ["Si", 0.0001, 0.3331, 0.0561], ["C", 0.1667, 0.5, 0.0706], ["C", 0.3333, 0.8333, 0.0706], ["C", 0.1667, 1.0, 0.0706], ["C", 0.3333, 0.3333, 0.0706], ["C", 0.5, 0.6667, 0.0706], ["C", 0.5, 0.1667, 0.0706], ["C", 0.6667, 0.5, 0.0706], ["C", 0.8333, 0.8333, 0.0706], ["C", 0.6667, 1.0, 0.0706], ["C", 0.8333, 0.3333, 0.0706], ["C", 0.0, 0.6667, 0.0706], ["C", 0.0, 0.1667, 0.0706], ["Si", 0.1667, 0.5, 0.1131], ["Si", 0.3333, 0.8333, 0.1131], ["Si", 0.1667, 1.0, 0.1131], ["Si", 0.3333, 0.3333, 0.1131], ["Si", 0.5, 0.6667, 0.1131], ["Si", 0.5, 0.1667, 0.1131], ["Si", 0.6667, 0.5, 0.1131], ["Si", 0.8333, 0.8333, 0.1131], ["Si", 0.6667, 1.0, 0.1131], ["Si", 0.8333, 0.3333, 0.1131], ["Si", 0.0, 0.6667, 0.1131], ["Si", 0.0, 0.1667, 0.1131], ["C", 0.1667, 0.6667, 0.1273], ["C", 0.3333, 0.0, 0.1273], ["C", 0.1667, 0.1667, 0.1273], ["C", 0.3333, 0.5, 0.1273], ["C", 0.5, 0.8333, 0.1273], ["C", 0.5, 0.3333, 0.1273], ["C", 0.6667, 0.6667, 0.1273], ["C", 0.8333, 0.0, 0.1273], ["C", 0.6667, 0.1667, 0.1273], ["C", 0.8333, 0.5, 0.1273], ["C", 0.0, 0.8333, 0.1273], ["C", 0.0, 0.3333, 0.1273], ["Si", 0.1667, 0.6667, 0.1697], ["Si", 0.3333, 0.0, 0.1697], ["Si", 0.1667, 0.1667, 0.1697], ["Si", 0.3333, 0.5, 0.1697], ["Si", 0.5, 0.8333, 0.1697], ["Si", 0.5, 0.3333, 0.1697], ["Si", 0.6667, 0.6667, 0.1697], ["Si", 0.8333, 0.0, 0.1697], ["Si", 0.6667, 0.1667, 0.1697], ["Si", 0.8333, 0.5, 0.1697], ["Si", 0.0, 0.8333, 0.1697], ["Si", 0.0, 0.3333, 0.1697], ["C", 1.0, 0.5, 0.1837], ["C", 0.1667, 0.8333, 0.1837], ["C", 0.0, 0.0, 0.1837], ["C", 0.1667, 0.3333, 0.1837], ["C", 0.3333, 0.6667, 0.1837], ["C", 0.3333, 0.1667, 0.1837], ["C", 0.5, 0.5, 0.1837], ["C", 0.6667, 0.8333, 0.1837], ["C", 0.5, 1.0, 0.1837], ["C", 0.6667, 0.3333, 0.1837], ["C", 0.8333, 0.6667, 0.1837], ["C", 0.8333, 0.1667, 0.1837], ["Si", 1.0, 0.5, 0.2262], ["Si", 0.1667, 0.8333, 0.2262], ["Si", 0.0, 0.0, 0.2262], ["Si", 0.1667, 0.3333, 0.2262], ["Si", 0.3333, 0.6667, 0.2262], ["Si", 0.3333, 0.1667, 0.2262], ["Si", 0.5, 0.5, 0.2262], ["Si", 0.6667, 0.8333, 0.2262], ["Si", 0.5, 1.0, 0.2262], ["Si", 0.6667, 0.3333, 0.2262], ["Si", 0.8333, 0.6667, 0.2262], ["Si", 0.8333, 0.1667, 0.2262], ["C", 0.1667, 0.6667, 0.2404], ["C", 0.3333, 0.0, 0.2404], ["C", 0.1667, 0.1667, 0.2404], ["C", 0.3333, 0.5, 0.2404], ["C", 0.5, 0.8333, 0.2404], ["C", 0.5, 0.3333, 0.2404], ["C", 0.6667, 0.6667, 0.2404], ["C", 0.8333, 0.0, 0.2404], ["C", 0.6667, 0.1667, 0.2404], ["C", 0.8333, 0.5, 0.2404], ["C", 0.0, 0.8333, 0.2404], ["C", 0.0, 0.3333, 0.2404], ["H", 0.1667, 0.6667, 0.2644], ["H", 0.3333, 0.0, 0.2644], ["H", 0.1667, 0.1667, 0.2644], ["H", 0.3333, 0.5, 0.2644], ["H", 0.5, 0.8333, 0.2644], ["H", 0.5, 0.3333, 0.2644], ["H", 0.6667, 0.6667, 0.2644], ["H", 0.8333, 0.0, 0.2644], ["H", 0.6667, 0.1667, 0.2644], ["H", 0.8333, 0.5, 0.2644], ["H", 0.0, 0.8333, 0.2644], ["H", 0.0, 0.3333, 0.2644], ["Tm", 0.9697, 0.2914, 0.9284], ["Tm", 0.6158, 0.8914, 0.8875], ["O", 0.6502, 0.3181, 0.6517], ["O", 0.8359, 0.1292, 0.7257], ["Tm", 0.5062, 0.3355, 0.9338], ["O", 0.5102, 0.5179, 0.6511], ["O", 0.5514, 0.423, 0.791], ["O", 0.8532, 0.538, 0.771], ["Tm", 0.6261, 0.1141, 0.9364], ["Tm", 0.7997, 0.4772, 0.6822], ["Tm", 0.3264, 0.507, 0.9283], ["O", 0.5096, 0.6729, 0.9054], ["Tm", 0.8408, 0.9566, 0.7496], ["Si", 0.1567, 0.405, 0.7897], ["Tm", 0.2156, 0.1045, 0.7367], ["O", 0.186, 0.05, 0.8908], ["N", 0.4636, 0.5846, 0.7146], ["O", 0.8977, 0.4117, 0.8965], ["Tm", 0.4987, 0.1326, 0.6793], ["O", 0.2344, 0.7178, 0.8652], ["O", 0.251, 0.6413, 0.7216], ["O", 0.6584, 0.8524, 0.9646], ["O", 0.5587, 0.0023, 0.8546], ["O", 0.4059, 0.3851, 0.8977], ["Tm", 0.9922, 0.1859, 0.6833], ["O", 0.7658, 0.1069, 0.9039], ["O", 0.3451, 0.1656, 0.7791], ["O", 0.8132, 0.0308, 0.7982], ["O", 0.2027, 0.8322, 0.963], ["O", 0.4776, 0.9738, 0.9696], ["O", 0.0101, 0.0807, 0.8442], ["O", 0.6935, 0.5258, 0.9144], ["Tm", 0.7057, 0.2676, 0.8663], ["O", 0.1743, 0.329, 0.6529], ["O", 0.9573, 0.8062, 0.8262], ["N", 0.5452, 0.9657, 0.7097], ["O", 0.8364, 0.1725, 0.6532], ["N", 0.4968, 0.5083, 0.9595], ["O", 0.717, 0.4722, 0.8534], ["Tm", 0.2479, 0.7525, 0.8191], ["Tm", 0.0103, 0.7567, 0.7458], ["Si", 0.633, 0.6431, 0.7273], ["Tm", 0.5877, 0.3217, 0.7491], ["O", 0.0216, 0.4129, 0.7745], ["O", 0.1312, 0.6968, 0.7744], ["O", 0.7438, 0.7961, 0.7099], ["Tm", 0.9706, 0.8702, 0.8717], ["N", 0.45, 0.8194, 0.7917], ["O", 0.4951, 0.9732, 0.651], ["Tm", 0.3637, 0.3667, 0.6795], ["Tm", 0.6888, 0.7087, 0.9383], ["O", 0.2343, 0.51, 0.818], ["O", 0.0217, 0.7764, 0.9088], ["Tm", 0.7736, 0.5966, 0.8152], ["O", 0.3297, 0.1501, 0.9616], ["O", 0.9941, 0.5554, 0.8217], ["O", 0.5572, 0.2132, 0.8217], ["Tm", 0.487, 0.6373, 0.7954], ["Tm", 0.3903, 0.8757, 0.7475], ["Si", 0.6763, 0.118, 0.7274], ["Tm", 0.5954, 0.5619, 0.8758], ["O", 0.6969, 0.2689, 0.7096], ["N", 0.1445, 0.3798, 0.8948], ["O", 0.0142, 0.0226, 0.7117], ["O", 0.1903, 0.3557, 0.7122], ["O", 0.8854, 0.249, 0.8369], ["O", 0.6704, 0.7083, 0.7622], ["Tm", 0.2211, 0.2514, 0.8726], ["O", 0.7057, 0.8398, 0.6508], ["N", 0.4235, 0.8953, 0.9158], ["O", 0.3485, 0.1803, 0.6531], ["O", 0.9936, 0.5047, 0.6549], ["O", 0.995, 0.9945, 0.9622], ["Tm", 0.076, 0.4915, 0.8642], ["O", 0.3306, 0.2594, 0.8314], ["O", 0.3337, 0.6725, 0.6537], ["O", 0.6825, 0.5238, 0.7204], ["Si", 0.4498, 0.2658, 0.8081], ["O", 0.0059, 0.0289, 0.6511], ["Tm", 0.5362, 0.799, 0.6793], ["O", 0.2883, 0.4699, 0.7644], ["Si", 0.9368, 0.1469, 0.8209], ["O", 0.4169, 0.2406, 0.7138], ["O", 0.8191, 0.1661, 0.9642], ["O", 0.5387, 0.1911, 0.8999], ["Si", 0.3562, 0.8369, 0.9493], ["O", 0.0845, 0.2331, 0.7976], ["Tm", 0.1617, 0.6846, 0.6791], ["Tm", 0.9194, 0.8398, 0.6766], ["O", 0.2244, 0.9152, 0.73], ["O", 0.8454, 0.6742, 0.964], ["Tm", 0.1417, 0.9699, 0.9368], ["O", 0.2668, 0.9528, 0.83], ["O", 0.158, 0.341, 0.9609], ["O", 0.7706, 0.8098, 0.8899], ["O", 0.0273, 0.9491, 0.7671], ["Si", 0.9929, 0.5404, 0.7859], ["Tm", 0.6084, 0.042, 0.806], ["Tm", 0.3572, 0.9719, 0.8757], ["O", 0.8198, 0.6442, 0.6511], ["Si", 0.2929, 0.515, 0.7276], ["O", 0.3349, 0.6832, 0.9631], ["Tm", 0.9007, 0.5703, 0.9283], ["Tm", 0.1341, 0.0207, 0.8104], ["N", 0.5998, 0.1225, 0.7604], ["O", 0.6626, 0.3137, 0.9622], ["O", 0.9757, 0.6797, 0.7018], ["O", 0.6159, 0.6578, 0.8316], ["O", 0.9943, 0.4857, 0.9608], ["O", 0.1524, 0.8441, 0.6534]]}, "definitions": "The barrier for holes is the channel's valence edge less the insulator's, and that for electrons is the insulator's conduction edge less the channel's. By our own rule, the glass's valence edge passes over one filled level for every 20 anions, which in oxides usually puts it 0.2 to 0.7 eV under the highest, and with nitrogen can put it further. Its conduction edge passes over up to as many empty levels that are spread over fewer than ten atoms.", "run_times": ["r²SCAN and HSE06 on the channel's crystal in our DFT code (8 atoms): 8 s on 16 vCPUs (Intel Xeon).", "melt, quench and vibrations of the glass with PET-MAD, 6 runs (101 atoms): 1,904 to 4,899 s each on 4 vCPUs (AMD EPYC).", "r²SCAN relaxation of the glass in our DFT code, 6 runs (101 atoms): 427 to 853 s each on 16 vCPUs (Intel Xeon).", "levels of the glass in our DFT code, once with HSE06 and twice with dielectric-dependent PBE0, 6 runs (101 atoms): 303 to 418 s each on 16 vCPUs (Intel Xeon).", "melt and quench of the insulator on the channel with PET-MAD, 10 runs (278 atoms): 1,400 to 1,876 s each on 16 vCPUs (AMD EPYC).", "r²SCAN relaxation of the stack in our DFT code, 10 runs (374 atoms): 237 to 571 s each on 16 vCPUs (Intel Xeon)."]}